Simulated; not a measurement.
{"formula": "ZrCrP", "space_group": "I4/mmm", "property": "plasma frequency and Fermi velocity", "method": {"name": "r²SCAN", "program": "The DFT code and BoltzTraP2 26.3.1", "known_error": "In our tests on 28 metals, its plasma frequencies missed the measured ones by 13% in the median and were mostly too high, most of all in the magnets Fe and FeSn, at 1.7 and 2.6 times the measured."}, "notes": ["BoltzTraP2 interpolated the bands from 373 irreducible k-points. The sums over the Fermi surface are at 300 K, without spin–orbit coupling. The plasma frequency is Drude's, unscreened. All electrons are taken to have one mean free path λ, which isn't calculated. Correlations that make electrons heavier are left out.", "These are the figures of the magnetic order that is given, and can change much with that order.", "The remaining notes are on the crystal's structure and ground state.", "r²SCAN puts the magnetic metals Cr, Fe and Co too low in energy beside many of their compounds, so one that has been made can seem unstable, most of all where that element is among its competing phases.", "r²SCAN can give a metal moments that are too large, or that the real one lacks, and can choose the wrong order.", "r²SCAN's large moments on Cr made several metals' volumes over 5% too large in our tests."], "caution": "The crystal's structure or ground state is in some doubt; see the notes after the results.", "structure": {"cell": {"a": 3.69, "c": 13.632}, "sites": [["Zr", "4e", 0, 0, 0.1746], ["Cr", "4c", 0, 0.5, 0], ["P", "4e", 0, 0, 0.3764]], "relaxed_in": "r²SCAN", "starting_structure": "a calculated one from the Alexandria database"}, "values": {"plasma_frequency_eV": 3.17, "rms_fermi_velocity_1e5_m_per_s": 3.11, "resistivity_times_mean_free_path_1e-16_ohm_m2": 16.7, "lowest_plasma_frequency_eV": 2.91, "highest_plasma_frequency_eV": 3.29, "resistivity_times_mean_free_path_along_best_axis_1e-16_ohm_m2": 15.5, "resistivity_times_mean_free_path_along_worst_axis_1e-16_ohm_m2": 19.9}, "ground_state": {"method": "r²SCAN", "program": "dft", "energy_above_hull_meV_per_atom": 56, "magnetic_order": "antiferromagnetic"}, "notes_on_the_results": {"notes": ["The plasma frequency is 3.29 eV in the ab plane and 2.91 along c, with a root mean square of 3.17. On their own k-mesh, these sums have 0.62 states per eV and atom at the Fermi level.", "The resistivity times λ is 15.5 × 10⁻¹⁶ Ω m² in the ab plane and 19.9 along c, with a harmonic mean of 16.7.", "The remaining notes are on the crystal's structure and ground state.", "The crystal's relaxation began in space group Fmm2 with 6 atoms in the primitive cell, and ended within 0.03 Å of the higher symmetry of space group I4/mmm.", "Another structure of this formula, one from the Materials Project in space group Pnma, lies 34 meV per atom below the crystal."]}, "run_times": {"this_property": ["r²SCAN single point with band energies, 3 runs (6 atoms, 1,024 k-points, spin-polarised): from 7 s (bands at 147 k-points) to 18 s (bands at 320 k-points) on 16 vCPUs, summing to 41 s.", "BoltzTraP2, band interpolation and Boltzmann transport, 2 runs (6 atoms, 8 bands): 4 s (147 irreducible k-points) and 5 s (373 irreducible k-points) on 4 vCPUs (Intel Xeon).", "Together these used 12 vCPU-minutes."]}}